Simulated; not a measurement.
{"film": "amorphous In–Zn oxide (In:Zn = 5:1)", "defect": "two H in an oxygen vacancy", "method": "Plane-wave PAW DFT in VASP 6.6.1, with the potentials In_d, Ga_d_GW, Zn, O and H, at 450 eV, in a periodic amorphous cell of about 72 metal atoms, made self-consistent at the one k-point (¼, ¼, ¼). Each run begins with a rough one in PBEsol, which in a charged cell gives a BRMIX warning, as it starts from neutral atoms. Every run is a single point at a structure that r²SCAN relaxed in our DFT code, in a cell that a learned potential had quenched. A defect's structure is a minimum from a search about one site. It needn't be the lowest there, nor its charge the stable one. The cell has one defect for about 100 O, and a uniform background cancels any charge. Its O are matched to the perfect film's by the least movement, which also names any vacant site, and a distance from the defect is from the nearest of that site and its H. r²SCAN and LAK are meta-GGAs, and HSE06 is a screened hybrid. A quadrupole coupling, as NMR sees it, is C_Q = eQV_zz/h, where V_zz is the largest principal value in size of the electric field gradient at the nucleus, with the atoms at rest and no spin. η is that tensor's asymmetry, from 0 to 1, and near 1 the sign of C_Q means little. Q is 2.85783 for ²H, −25.58 for ¹⁷O, 772 for ¹¹⁵In, 107 for ⁷¹Ga and 122 for ⁶⁷Zn, in mb (Pyykkö, Mol. Phys. 116, 1328, 2018), the last good to 8%. The cores are frozen, so their polarisation is left out. The atoms described are any H, any hydroxyl's O, the nearest metal to any H on metal and, where electrons are trapped, the nearby metal or pair of metals whose spheres gain most s electrons in r²SCAN. Beside an H, those must also match the metals that hold the electrons in our DFT code. If that leaves no O or no metal, the most changed one is added, which is that within 4 Å whose 1s level the defect moves most, up or down. In, Ga and Zn count as bonded to O within 2.65, 2.35 and 2.5 Å, and to H within 2.45, 2.2 and 2.25, and H to O within 1.3.", "film's_making": "The film is modelled by 7 cubic, periodic and stoichiometric cells of 174 atoms, with no surface and no hydrogen of their own. A learned potential cooled each from a melt, at 30 K/ps from 1,900 to 700 K, at no pressure. Most compositions were cooled more slowly, but those like this one then tend to crystallise. 1 more of this film's cells was dropped for beginning to crystallise. r²SCAN relaxed the cells to zero pressure, though a cube keeps a shear stress of about 1 GPa, and aged them: it put a vacancy (neutral, and +2) or a proton at each O, or a hydride beside each metal atom, relaxed, undid that and relaxed again, and kept any form that was over 0.04 eV lower with no O–O or metal–metal bond. A wider search can still find lower ones. A sputtered or ALD film isn't made so, and its structure may differ.", "known_errors": "Against PySCF's r²SCAN with all electrons in 11 small molecules, the gradients at In, Ga and Zn were on average 10 to 12% too small with the usual potentials, and 2 to 4% with semicore ones, which free the next s and p shells. With either they were about 4% too small at O, and 3% too large at H. In four cells of amorphous InGaZnO₄, semicore potentials raised In's by 10%, Ga's by 9% and Zn's by 4%. No value here is corrected for that. In five defects' cells with the usual potentials, a cutoff of 600 eV or four k-points moved an element's in r²SCAN by under 1% on average. No larger cell was tried, and no second code has repeated a film.", "lab_check": "Against seven measured couplings of Zn, Ga and O in crystalline oxides and hydroxides, r²SCAN's median miss was 20%, which misses our bar of 15%, LAK's 20% and HSE06's 18%. r²SCAN's were 20 to 26% too small at three Ga, 43% at the one Zn, and up to 17% too large at three O. With semicore potentials, which we tried afterwards, its median miss was 18%. We found none at In or H, or in a film.", "series": "Quadrupole couplings: pairs of H in oxygen vacancies in amorphous In–Zn oxide (In:Zn = 5:1)", "cell": {"name": "cell 7, site 101, from a later search", "atoms_with_no_defect": "In60 Zn12 O102", "side_Å": 13.26, "film's_density_g/cm³": 6.63}, "charge": "0", "hydrogen_is": "two H on metals", "metals_about_the_vacant_site_in_the_perfect_film": "In3", "atoms_within_4_Å_of_the_defect_or_described_below,_by_their_numbers_in_this_cell,_xyz_in_Å": "the vacant site: 0.32 0.14 -0.97; H 173: 0.00 0.00 0.00; H 174: 2.88 -1.71 -1.13; O 156: 1.34 0.06 -2.23; In 32: 1.78 -0.51 -0.18; In 21: 2.78 -3.15 -2.31; In 22: 0.64 2.10 -1.92; In 37: -0.20 -1.27 -2.77; In 50: -0.69 -2.22 1.11; O 86: 3.95 -4.05 -0.63; O 115: 1.36 -2.08 1.06; O 92: -1.46 1.89 -2.04; O 153: 3.42 -1.76 -3.83; O 135: -2.27 1.48 0.98; In 7: -2.76 0.55 -0.79; O 164: -2.57 -1.38 0.45; O 98: 5.79 -1.81 -1.72; In 31: 5.38 -2.80 0.18; O 160: -2.24 -0.70 -2.44; O 91: 0.74 3.02 -0.01; O 100: -0.77 -2.75 -1.16; O 165: 4.32 -1.54 1.65; O 134: 3.00 1.07 0.38; O 82: 0.04 1.99 2.54; O 95: 0.81 -3.03 -3.38; Zn 71: 2.65 0.36 -3.75; O 147: -1.07 -1.30 2.97; O 77: 1.54 -4.86 -1.30; In 41: -1.08 3.11 1.05; In 58: -2.15 0.39 2.70; In 30: 5.41 -1.10 -3.67; O 123: 1.09 2.01 -4.01; In 38: 2.06 2.54 1.80; O 129: 3.77 -4.79 -3.30; O 93: 2.68 3.04 -2.05; O 84: -0.68 -0.52 -4.69; In 54: 2.59 -2.30 2.73; In 48: 4.74 0.54 1.56", "about_this_form": ["The film doesn't go back once this defect is undone, so its changes include a lasting rearrangement."], "nuclei": [{"nucleus": "²H of atom 173", "is": "an H on metal", "neighbours_(and_how_many_O_each_metal_has)": "In at 1.86 Å (3 O); nearest O at 2.61 and 2.70 Å", "C_Q_MHz": {"r²SCAN": 0.037, "LAK": 0.039, "HSE06": 0.038}, "η": {"r²SCAN": 0.26, "LAK": 0.26, "HSE06": 0.26}}, {"nucleus": "²H of atom 174", "is": "an H on metal", "neighbours_(and_how_many_O_each_metal_has)": "In at 1.87 Å (5 O), In at 1.88 Å (3 O); nearest O at 2.59 and 2.63 Å", "C_Q_MHz": {"r²SCAN": 0.068, "LAK": 0.071, "HSE06": 0.07}, "η": {"r²SCAN": 0.2, "LAK": 0.2, "HSE06": 0.21}}, {"nucleus": "¹⁷O of atom 123", "is": "the most changed O within 4 Å", "neighbours_(and_how_many_O_each_metal_has)": "In at 2.08 Å (5 O), In at 2.14 Å (5 O), In at 2.20 Å (6 O), Zn at 2.28 Å (5 O)", "from_the_defect_Å": 3.66, "in_the_perfect_film": "Zn at 2.05 Å (4 O), In at 2.15 Å (5 O), In at 2.17 Å (5 O), In at 2.35 Å (6 O)", "moved_from_there_Å": 0.44, "in_the_perfect_film_in_r²SCAN": {"C_Q_MHz": 1.92, "η": 0.69}, "C_Q_MHz": {"r²SCAN": 3.52, "LAK": 3.3, "HSE06": 3.73}, "η": {"r²SCAN": 0.42, "LAK": 0.42, "HSE06": 0.42}}, {"nucleus": "¹¹⁵In of atom 32", "is": "the nearest metal to an H on metal", "neighbours": "O at 2.05, 2.07 and 2.18 Å; H at 1.86 and 1.88 Å; nearest metal In at 3.27 Å", "from_the_defect_Å": 1.78, "in_the_perfect_film": "O at 2.04, 2.07, 2.11, 2.15 and 2.29 Å; nearest metal In at 3.30 Å", "moved_from_there_Å": 0.4, "in_the_perfect_film_in_r²SCAN": {"C_Q_MHz": 218, "η": 0.5}, "C_Q_MHz": {"r²SCAN": 188, "LAK": 185, "HSE06": 195}, "η": {"r²SCAN": 0.17, "LAK": 0.18, "HSE06": 0.2}}, {"nucleus": "¹¹⁵In of atom 21", "is": "the nearest metal to an H on metal", "neighbours": "O at 2.16, 2.16, 2.24, 2.25 and 2.34 Å; H at 1.87 Å; nearest metal Zn at 3.15 Å", "from_the_defect_Å": 1.87, "in_the_perfect_film": "O at 2.11, 2.12, 2.13, 2.17 and 2.17 Å; nearest metal Zn at 3.33 Å", "moved_from_there_Å": 0.33, "in_the_perfect_film_in_r²SCAN": {"C_Q_MHz": 189, "η": 0.74}, "C_Q_MHz": {"r²SCAN": 177, "LAK": 176, "HSE06": 184}, "η": {"r²SCAN": 0.35, "LAK": 0.35, "HSE06": 0.34}}], "other_atoms_within_4_Å": {"columns": "the atom (and its neighbours), its distance from the defect in Å, C_Q in MHz in the perfect film in r²SCAN, the same here in r²SCAN, LAK and HSE06, and η here in r²SCAN", "rows": ["O 156 (In3Zn) 1.63 -2.87 -2.37 -2.33 -2.52 0.88", "In 22 (5 O) 2.21 181 282 279 297 0.35", "In 37 (5 O, was 6 O) 2.34 -175 -100 -98 -104 0.88", "In 50 (5 O) 2.57 -173 -151 -151 -158 0.55", "O 86 (In4) 2.63 3.18 1.99 1.88 2.09 0.46", "O 115 (In3) 2.70 4.64 4.92 4.45 5.19 0.32", "O 92 (In4) 2.71 2.23 2.66 2.52 2.73 0.85", "O 153 (In2Zn2, was In3Zn) 2.76 1.40 3.10 2.89 3.29 0.27", "O 135 (In3) 2.89 5.75 5.73 5.30 5.99 0.18", "In 7 (5 O) 2.92 -266 -252 -250 -266 0.71", "O 164 (In4) 2.95 1.97 1.90 1.85 1.95 0.41", "O 98 (In4) 2.97 -2.58 -3.03 -2.84 -3.20 0.60", "In 31 (6 O) 3.02 -165 -224 -222 -236 0.73", "O 160 (In4) 3.06 2.86 -2.68 -2.53 -2.77 0.61", "O 91 (In3Zn) 3.07 2.79 -2.90 -2.78 -3.04 0.90", "O 100 (In3Zn) 3.08 1.29 1.43 1.42 1.44 0.84", "O 165 (In3Zn, was In4) 3.13 -1.08 1.72 1.55 1.91 0.52", "O 134 (In4) 3.14 -2.18 -2.48 -2.27 -2.63 0.31", "O 82 (In3) 3.23 3.31 3.09 2.86 3.26 0.77", "O 95 (In3Zn) 3.33 1.89 2.24 2.10 2.41 0.49", "Zn 71 (5 O, was 4 O) 3.35 20.9 18.1 18.5 18.7 0.70", "O 147 (In3) 3.42 5.17 5.00 4.58 5.33 0.38", "O 77 (In3Zn) 3.43 2.87 -1.28 -1.15 -1.36 0.75", "In 41 (5 O) 3.45 -135 -129 -128 -135 0.56", "In 58 (4 O) 3.47 -243 -253 -251 -268 0.74", "In 30 (5 O, was 6 O) 3.64 160 203 202 214 0.12", "In 38 (6 O) 3.73 116 -107 -104 -114 0.77", "O 129 (In4) 3.88 2.60 2.51 2.35 2.64 0.67", "O 93 (In3Zn) 3.90 -3.76 -4.14 -3.92 -4.36 0.60", "O 84 (In4) 3.91 3.54 2.71 2.57 2.81 0.69", "In 54 (6 O) 3.92 122 82 82 86 0.25", "In 48 (5 O) 3.96 -193 -154 -153 -164 0.23"]}, "run_times": ["r²SCAN ground state, with core levels and field gradients, in VASP, 2 runs (174 to 175 atoms): 468 to 517 s each on 16 vCPUs (AMD EPYC, Intel Xeon).", "LAK ground state, with core levels and field gradients, in VASP (175 atoms): 1,262 s on 16 vCPUs (Intel Xeon).", "HSE06 ground state, with core levels and field gradients, in VASP (175 atoms): 2,799 s on 16 vCPUs (Intel Xeon)."]}